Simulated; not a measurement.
{"formula": "ZrNi5", "space_group": "F-43m", "property": "a calculation that gave no result", "of": "the elastic constants, and the bulk, shear and Young's moduli, in a hybrid", "method": {"name": "small strains in a hybrid, starting from the crystal as relaxed in r²SCAN0", "program": "dft", "in_general": "The crystal is strained slightly along each independent direction, in the hybrid that relaxed it and its own magnetic order. Each cell's atoms are relaxed on a coarse k-mesh, and r²SCAN's change of stress on a fine one corrects for that, except in a magnetic or correlated insulator, or where a strain nearly closes r²SCAN's gap. The moduli are Hill's means at 0 K. The DFT code relaxes the crystal and each strained cell's atoms, and gives the stresses. Our own scripts combine them and fit the constants."}, "notes": ["Its times may leave out other runs that it had begun."], "structure": {"cell": {"a": 6.752}, "sites": [["Zr", "4a", 0, 0, 0], ["Ni", "4c", 0.25, 0.25, 0.25], ["Ni", "16e", 0.6236, 0.6236, 0.6236]], "relaxed_in": "r²SCAN0", "starting_structure": "a calculated one from the Materials Project"}, "notes_on_the_results": {"notes": ["The electrons did not reach self-consistency."]}, "run_times": {"this_calculation": ["r²SCAN relaxation in a fixed cell for the elastic constants, 2 runs (12 atoms, 12×12×12 k-mesh, spin-polarised, 5 steps): 4.0 to 6.0 min each on 16 vCPUs (AMD EPYC).", "r²SCAN relaxation in a fixed cell for the elastic constants, with its SCF unconverged, 4 runs (12 atoms, 12×12×12 k-mesh, spin-polarised): 8.4 to 39 min each on 16 vCPUs, summing to 74 min.", "Together these used 23 vCPU-hours."]}}